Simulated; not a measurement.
{"formula": "K3VO3S", "space_group": "P2_1/m", "property": "point defect", "of": {"defect": "S vacancy"}, "method": {"name": "r²SCAN supercell at one k-point, searched from several starting structures in PBEsol, corrected for its size, and set against HSE06's band edges", "program": "VASP 6.6.1, with our DFT code for the band edges and the permittivity, our DFT code for the search for higher spins, and pydefect 0.10.1 for the correction", "known_error": "Seven anion vacancies' levels were 0.6 eV from measured ones on average; formation energies were 0.5 eV off for Schottky and Frenkel pairs, nearly all in halides, and a like calculation of neutral oxygen vacancies was 0.8 eV off."}, "notes": ["Charges from +2 to 0 were calculated, in a supercell of 64 atoms whose images lie 11.3 Å apart. There, at one mean-value k-point, away from Γ, VASP relaxed six defect structures with PBEsol, and then, with r²SCAN, the best at each charge that the defect held. A relaxation stops, often at its first step in the second functional, once it is predicted to gain under 4 meV more in the first or 8 meV in the second, and that gain is counted. One that runs out of steps may have up to 50 meV left. The size correction (after Kumagai and Oba) uses a static permittivity of 5.9 to 7.6 by axis.", "Only the nearest neighbours are listed, so longer bonds may be left out. In such a compound of V, HSE06's gap may be too wide as well as too narrow, and the levels' depths err with it. The edges' error also passes into the formation energies of charged states, and of those with a shallow or localised carrier.", "The remaining notes are on the crystal's structure and ground state.", "In a chromate or an alkali metal's vanadate, the gap in r²SCAN can be too wide, as four were by 15 to 23% in our tests."], "caution": "Some of these results are doubtful; see the notes after them.", "values": {"host_band_gap_eV": 4.34, "stable_charges": [1, 0], "further_charges_may_be_stable": true, "transition_levels": [{"charges": "+1/0", "above_valence_band_eV": 2.49, "below_conduction_band_eV": 1.84}], "formation_energy_with_fermi_level_at_valence_band_top_eV": {"+2": -1.14, "+1": -1.25, "0": 1.25}, "formation_energy_with_fermi_level_in_mid_gap_eV": 0.92, "growth_for_these_energies": {"favours_the_defect": "most", "chemical_potentials_from_elements_at_0_K_eV": {"S": -2.56}, "in_equilibrium_with": ["solid K₃VO₄ (structure by analogy)", "solid K₂S from the Materials Project", "solid KV₁₀O₁₅ (structure by analogy)"]}, "opposite_growth": {"chemical_potentials_from_elements_at_0_K_eV": {"S": -0.48}, "in_equilibrium_with": ["solid K₃VO₂S₂ from the Materials Project", "solid K₂SO₄ from the Materials Project", "solid K₅V₃O₁₀ from the Materials Project"], "adds_to_formation_energy_eV": 2.08}, "unpaired_electrons": {"+1": 1, "0": 0}, "capture_of_a_carrier": {"charge_before": 0, "captures": "hole", "zero_phonon_line_eV": 2.49, "relaxation_energy_eV": 0.68, "mean_phonon_energy_meV": 55, "huang_rhys_factor": null, "classical_barrier_to_nonradiative_capture_eV": null, "emission_peak_if_radiative_eV": 1.81, "emission_width_at_300_K_eV": 0.51}}, "structure": {"cell": {"a": 6.595, "b": 5.872, "c": 8.77, "beta": 103.12}, "sites": [["K", "2e", 0.1865, 0.25, 0.0313], ["K", "2e", 0.2551, 0.25, 0.4996], ["K", "2e", 0.7194, 0.25, 0.223], ["V", "2e", 0.8019, 0.25, 0.709], ["O", "2e", 0.6891, 0.25, 0.5157], ["O", "4f", 0.0485, 0.5161, 0.2425], ["S", "2e", 0.5556, 0.25, 0.8475]], "relaxed_in": "r²SCAN", "starting_structure": "a calculated one from the Materials Project"}, "ground_state": {"method": "r²SCAN", "program": "our DFT code", "energy_above_hull_meV_per_atom": 0, "magnetic_order": "none"}, "notes_on_the_results": {"notes": ["Aligned by the mean electrostatic potential, HSE06's valence-band top lies 0.43 eV below r²SCAN's, and its conduction-band bottom 0.52 eV above r²SCAN's, whose gap is 3.39 eV with the supercell's settings. Unless it is said below, a deep level stays put while those edges move, so its depth changes by that edge's shift.", "At a charge of +1, with one unpaired electron and 80% of the atoms' spin on one V, its nearest V (at first 2.24 Å away) moves by under 0.05 Å on average. At a charge of 0, its nearest V (at first 2.24 Å away) moves about 0.05 Å outwards.", "At a charge of +2 it or the atoms near it can rearrange, but the best such structure that was found misses being stable by 0.11 eV where it comes nearest: one O atom nearby moves 1.1 Å, and then has 1 V at 1.66 Å, while 2 other O atoms move 0.5 Å towards the site.", "Where a closed shell's last filled and first empty orbitals lay close in energy and were at least partly localised, our DFT code relaxed it in r²SCAN both without spin and as a triplet. For the charge of +2, where they lay 0.41 eV apart, the triplet puts a hole into the valence band, and so isn't counted as a state of the defect; its total energy is 0.44 eV higher than the closed shell's. No state with opposed spins and no net moment was sought.", "At a charge of 0 the defect can capture a hole from the valence-band top, which frees 2.49 eV. The atoms then move, by 2.7 amu^½ Å in mass-weighted distance, and give 0.68 eV to phonons, so the emission peaks at 1.81 eV. Of that relaxation, 0.35 eV is the correction for the cell's size, mostly for the ions' polarisation beyond it. The motion and its forces are only those within the cell. By the forces that set off that motion, the phonons' mean energy is 55 meV. That makes the band 0.45 eV wide at half its height in the cold, and 0.51 eV at 300 K. The classical barrier to capture and the Huang–Rhys factor are too sensitive to the small forces that were left on the initial structure to be given. Any error in HSE06's gap passes into these energies. Stiff modes rule the phonons' mean energy, so a Huang–Rhys factor made from it would be a lower bound. The hole is taken from its band's edge, though by this method it first traps itself in this crystal, by 0.51 eV, which would lower the zero-phonon line by as much. In our tests in GaN, this method's emission peaks were 0.15 to 0.9 eV too low.", "No run was made at a negative charge, since the search stops where PBEsol shows no level of the defect's own for more electrons, so such a state isn't ruled out.", "O₂ is taken as no richer than at 1000 K and 1 bar, and all else is at 0 K. With the Fermi level less than 1.25 eV above the valence-band top its energy is below zero, so it would form until it had pushed the Fermi level back."]}, "run_times": {"this_property": ["Our DFT code, r²SCAN single point (16 atoms, 36 k-points): 10 s on 4 vCPUs (Intel Xeon).", "Our DFT code, HSE06 single point with band energies (16 atoms, 18 k-points, bands at 3 k-points): 74 s on 16 vCPUs (AMD EPYC).", "Our DFT code, r²SCAN single point with band energies (16 atoms, 75 k-points, bands at 4 k-points): 15 s on 4 vCPUs (Intel Xeon).", "Our DFT code, r²SCAN DFPT Γ-point phonons, permittivity and Born charges with their ground state (16 atoms, 36 k-points, further k-points of its own for the field's response): 24 s on 16 vCPUs (AMD EPYC).", "pydefect, finite-size charge corrections, 9 runs: 2 to 4 s each on 4 vCPUs (AMD EPYC), summing to 28 s.", "Our DFT code, r²SCAN relaxation of a supercell's atoms, to compare its spins, 2 runs (63 atoms, 1 k-point): 77 s (3 steps) and 7.6 min (spin-polarised, 8 steps) on 4 vCPUs (Intel Xeon).", "Its runs, timed or not, include those on the perfect crystal, and any on an element, but not those behind its hull of competing phases."]}}